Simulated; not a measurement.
{"formula": "Sr2PdAuIn4", "space_group": "Amm2", "property": "plasma frequency and Fermi velocity", "method": {"name": "r²SCAN", "program": "The DFT code and BoltzTraP2 26.3.1", "known_error": "In our tests on 28 metals, its plasma frequencies missed the measured ones by 13% in the median and were mostly too high, most of all in the magnets Fe and FeSn, at 1.7 and 2.6 times the measured."}, "notes": ["BoltzTraP2 interpolated the bands from 3276 irreducible k-points. The sums over the Fermi surface are at 300 K, without spin–orbit coupling. The plasma frequency is Drude's, unscreened. All electrons are taken to have one mean free path λ, which isn't calculated. Correlations that make electrons heavier are left out."], "values": {"plasma_frequency_eV": 4.27, "rms_fermi_velocity_1e5_m_per_s": 6.79, "resistivity_times_mean_free_path_1e-16_ohm_m2": 19.8, "lowest_plasma_frequency_eV": 3.88, "highest_plasma_frequency_eV": 4.46, "resistivity_times_mean_free_path_along_best_axis_1e-16_ohm_m2": 17.8, "resistivity_times_mean_free_path_along_worst_axis_1e-16_ohm_m2": 22.2}, "structure": {"cell": {"a": 7.871, "b": 4.593, "c": 11.173}, "sites": [["Sr", "2a", 0, 0, 0], ["Sr", "2b", 0.5, 0, 0.1273], ["Pd", "2a", 0, 0, 0.2793], ["Au", "2b", 0.5, 0, 0.8435], ["In", "4c", 0.1916, 0, 0.711], ["In", "4c", 0.2996, 0, 0.4134]], "relaxed_in": "r²SCAN", "starting_structure": "a calculated one from the Open Quantum Materials Database"}, "ground_state": {"method": "r²SCAN", "program": "dft", "energy_above_hull_meV_per_atom": 4, "magnetic_order": "none"}, "notes_on_the_results": {"notes": ["The plasma frequency is 4.46 eV along a, 4.45 along b and 3.88 along c, with a root mean square of 4.27. On their own k-mesh, these sums have 0.38 states per eV and atom at the Fermi level.", "The resistivity times λ is 17.8 × 10⁻¹⁶ Ω m² along b, 19.8 along a and 22.2 along c, with a harmonic mean of 19.8."]}, "run_times": {"this_property": ["r²SCAN single point with band energies (8 atoms, 240 k-points, bands at 75 k-points): 40 s on 4 vCPUs (AMD EPYC).", "r²SCAN single point with band energies, 9 runs (8 atoms, 240 k-points): from 21 s (bands at 172 k-points) to 62 s (bands at 1,638 k-points) on 16 vCPUs (AMD EPYC), summing to 6.2 min.", "BoltzTraP2, band interpolation and Boltzmann transport, 4 runs (8 atoms, 6 bands): from 7 s (75 irreducible k-points) to 15 s (1,145 irreducible k-points) on 4 vCPUs (AMD EPYC), summing to 37 s.", "BoltzTraP2, band interpolation and Boltzmann transport (8 atoms, 6 bands, 3,276 irreducible k-points): 37 s on 32 vCPUs (Intel Xeon).", "Together these used 2.1 vCPU-hours."]}}